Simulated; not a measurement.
{"formula": "AlN", "space_group": "Fm-3m", "property": "Bader charges", "method": {"name": "r²SCAN, with Bader's analysis of the density", "program": "our DFT code", "known_error": "In our tests on over 100 crystals, our DFT code's and VASP's mean charges of an element differed by 0.01 e in the median, and by about 0.3 e at most, in perchlorates, where our DFT code's match a calculation with all the electrons."}, "notes": ["A Bader charge is not an oxidation state: in a salt it's usually smaller, and in an alloy it also counts how the atoms share the space.", "Our own script averages the atoms' charges, and gives any maximum of the density on a bond between two like atoms of a non-metal or metalloid to those atoms.", "The remaining notes are on the crystal's structure and ground state.", "A real form can lie above another if it is made at high pressure or temperature. DFT can also misrank two forms, as r²SCAN puts rutile above anatase, and hcp Co above bcc.", "The gap in r²SCAN is typically 20 to 30% too narrow, by our tests."], "caution": "The crystal's structure or ground state is in some doubt; see the notes after the results.", "structure": {"cell": {"a": 4.038}, "sites": [["Al", "4a", 0, 0, 0], ["N", "4b", 0.5, 0.5, 0.5]], "relaxed_in": "r²SCAN", "starting_structure": "a calculated one from the Materials Project"}, "values": {"mean_charges_e": {"Al": 2.54, "N": -2.54}, "mean_basin_volumes_Å3": {"Al": 3.2, "N": 13.2}}, "ground_state": {"method": "r²SCAN", "program": "our DFT code", "energy_above_hull_meV_per_atom": 169, "magnetic_order": "none"}, "notes_on_the_results": {"notes": ["The remaining notes are on the crystal's structure and ground state.", "The crystal lies 169 meV per atom above another structure of this formula, a measured one (COD 9008860) in space group P6_3mc."]}, "run_times": {"this_property": ["Our DFT code, r²SCAN single point with Bader charges (2 atoms, 13×13×13 k-mesh): 2 s on 4 vCPUs (AMD EPYC)."]}}